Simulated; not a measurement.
{"what": "Modifying a surface, as before an etch: added Br, on bare Au(100)", "coverage": "16 Br atoms in the cell, which is 11.9 per nm², or 1 for each (1×1) cell of the unreconstructed face", "series": "The coverage changes, through 1, 4, 8, 12, 16 and 24 in the cell.", "method": "Plane-wave PAW DFT in our DFT code, with a smooth cutoff centred on 570 eV, a Γ-centred 3×3 mesh, a dipole correction, and Gaussian smearing of 0.2 eV, extrapolated to zero. Slabs and gases were relaxed in r²SCAN+rVV10. RPBE and rev-vdW-DF2 are single points on the r²SCAN+rVV10 structures and lattice, and of those only rev-vdW-DF2 has dispersion. The cell keeps the untreated lattice, so a modified layer can be strained. Energies have no zero-point, thermal or spin–orbit terms, and none is a barrier. Each slab's energy had a search for lower electronic states, spin-polarised ones included. Each gas is the lowest of a few shapes, in each functional's own lowest spin, which needn't be the measured ground state.", "starting_surface": "Au₈₀, over 134.5 Å². The slab was cut from the bulk crystal, with 5 atomic layers. The lowest 2 are held at the bulk's places. It lacks any reconstruction that needs a larger cell or another number of atoms, which the real clean face can have.", "search": "Basin hopping with short anneals, on the learned potentials PET-MAD-XS and PET-MAD-S (1.6), which have no spin, tried 30,452 structures, with the added atoms on the surface, in its bonds and beneath it. From the lowest, 400 more were tried on another learned potential. In at least one round the lowest there didn't count, as part of its layer had come off or stood too high. The lowest structures on like materials, at a lower coverage (repeated at other sites), at a neighbouring coverage (after a further search) and with other added elements were also tried here, first on a learned potential. The surface's own atoms could move, but none was added or lost. A structure didn't count if a molecule had come off, if two like added atoms had bonded, if one lay among the held atoms, or if it stood over 6 Å above the starting top. As that limit had refused lower structures here, a last search of 4,214 more, and then on the other potential, allowed 9 Å. DFT calculated 25 of them and relaxed 12, with PET-MAD-S choosing the optimiser's steps. DFT ranked them without spin, apart from the few that had a search for lower states. The lowest in this cell needn't be the real surface's form, nor one that it can reach.", "known_errors": "This kind's check against measurements passed for structures, and missed for energies and levels. In r²SCAN+rVV10, 25 bond lengths of adatoms on metals, Si and Ge were off by a mean 1.3% (0.03 Å), and the commonest site was right in all 30 layers, though for I on Ni(100) the lowest structure was a rebuilt one, and not the measured overlayer. It overbound H, O, Cl and I on metals by a mean 12% of the bond to the free atom (0.41 eV in 14 cases, against a mark of 8%), and by 28% in the four with a halogen. On those 14, rev-vdW-DF2 erred by 12% and RPBE by 5%. They take the lowest calculated coverage, which can be below the measured one. In r²SCAN+rVV10, eight changes of a work function, ionisation energy or electron affinity were off by a mean 38% (0.51 eV, against a mark of 25%), and 11 of 12 measured signs were right. The largest error was 87% (2.6 eV), for O on diamond, where the search found a rebuilt layer that the real surface needn't have. Against nine measured enthalpies of reactions among main-group gases, the bare electronic energies were off by a mean 2% (0.16 eV) in r²SCAN+rVV10, 8% in RPBE, 5% in rev-vdW-DF2 and 2% in HSE06. Against four of tungsten's fluorides, which also lack spin–orbit coupling, r²SCAN+rVV10 overbound by a mean 7% (0.9 eV). Removal energies haven't been checked against measurements, and aren't etch rates. They can jump by several eV between coverages, with how well the hole heals. Of about 1,600 whose remaining atoms another calculation also reached, a fifth were over 10% lower with the rest in its lowest known form. RPBE's removal energies can be far below the others'. In one test each on Si, TiN and HfO₂, relaxing the slabs in RPBE at its own volume raised them by 1, 5 and 19% (up to 0.65 eV), which closed under a fifth of that difference. A second search, twice as hard and from another seed, ended over 0.05 eV a cell above or below the first in 3 of 78 plain overlayers, and in 33 of 76 rebuilt layers. Those 33 differed by a median 3% of the mean reaction energy (0.04 eV), and four by over 10%. On the same structures and one k-point, VASP differed from our DFT code by a mean 0.7% in both 173 reaction energies (0.01 eV) and 100 removal energies (0.03 eV). Lower structures can still have been missed. A rebuilt layer's shift of levels depends on the structure that its search ended in, which all the methods share. In 76 such layers a second search moved it by a mean 22% (0.24 eV) in r²SCAN+rVV10, and by up to 2 eV, with a change of sign. It moved 78 plain overlayers' shifts by a mean 4%, and seven of those by 0.05 to 0.5 eV.", "lowest_structure_in_r²SCAN+rVV10": "Back bonds broken in the cell: 26. Added atoms that lie beneath a neighbour: 2. Atoms other than H, N, O, S and halogens that lie over 1.2 Å from the starting places that they best match: 4 Au (up to 7.9 Å; 4 lifted by over 1.5 Å, and at most 5.6). New bonds among the surface's own atoms: 3 Au–Au.", "reaction_energies_eV (negative is downhill)": [{"reaction": "1/2 Br₂(g) → Br(surface)", "mean_from_the_starting_surface": {"r²SCAN+rVV10": -0.93, "RPBE": -0.38, "rev-vdW-DF2": -0.77}, "methods_on_its_sign": "they agree", "mean_from_12_to_16_in_the_cell": {"r²SCAN+rVV10": -0.37, "RPBE": -0.14, "rev-vdW-DF2": -0.32}}, {"reaction": "Br(g) → Br(surface)", "mean_from_the_starting_surface": {"r²SCAN+rVV10": -2.1, "RPBE": -1.5, "rev-vdW-DF2": -2.01}, "methods_on_its_sign": "they agree"}, {"reaction": "HBr(g) → Br(surface) + 1/2 H₂(g)", "mean_from_the_starting_surface": {"r²SCAN+rVV10": -0.41, "RPBE": 0.09, "rev-vdW-DF2": -0.33}, "methods_on_its_sign": "they disagree, though the two with dispersion agree"}], "taking_off_an_atom": {"about": "The energy to take one atom of the surface into the gas, alone or with ligands from within 5 Å. PET-MAD-S ranked up to 12 unlike atoms that have enough within that reach, mostly with only their own and the nearest others, and DFT relaxed what the easiest of those left behind. That had no further search, so each value is an upper bound on its reaction's energy in this cell. A lone atom was taken from a modified site. Bonds and moves are net changes, since a like atom can drop into the hole. Only these products were tried.", "from_this_surface": [{"leaves_as": "AuBr₂(g)", "its_unpaired_electrons_in_r²SCAN+rVV10": 1, "energy_eV": {"r²SCAN+rVV10": 1.62, "RPBE": 0.53, "rev-vdW-DF2": 1.4}, "methods_on_the_sign": "they agree", "bonds_cut": {"Au–Br": 2}, "net_bonds_gained_by_the_rest": {"Au–Br": 1, "Au–Au": -4}, "its_ligands": "It had 2 of its 2 ligands already.", "atoms_tried": 4, "largest_move_of_the_rest_Å": 1.51}, {"leaves_as": "AuBr(g)", "its_unpaired_electrons_in_r²SCAN+rVV10": 0, "energy_eV": {"r²SCAN+rVV10": 2.75, "RPBE": 1.04, "rev-vdW-DF2": 2.34}, "methods_on_the_sign": "they agree", "bonds_cut": {"Au–Au": 1, "Au–Br": 4}, "net_bonds_gained_by_the_rest": {"Au–Br": 3}, "its_ligands": "It had 1 of its 1 ligand, but by the net change it left 1 of those behind, and took 1 from other atoms.", "atoms_tried": 4, "largest_move_of_the_rest_Å": 1.88}, {"leaves_as": "AuBr₃(g)", "its_unpaired_electrons_in_r²SCAN+rVV10": 0, "energy_eV": {"r²SCAN+rVV10": 2.01, "RPBE": 0.49, "rev-vdW-DF2": 1.75}, "methods_on_the_sign": "they agree", "bonds_cut": {"Au–Br": 3}, "net_bonds_gained_by_the_rest": {"Au–Br": 2, "Au–Au": 1}, "its_ligands": "It had 3 of its 3 ligands, but by the net change it left 1 of those behind, and took 1 from other atoms.", "atoms_tried": 4, "largest_move_of_the_rest_Å": 2.16}], "from_the_starting_surface": [{"leaves_as": "Au(g)", "its_unpaired_electrons_in_r²SCAN+rVV10": 1, "energy_eV": {"r²SCAN+rVV10": 4.23, "RPBE": 2.85, "rev-vdW-DF2": 3.81}, "methods_on_the_sign": "they agree", "bonds_cut": {"Au–Au": 8}, "atoms_tried": 1, "largest_move_of_the_rest_Å": 0.12}]}, "the_modified_layer": {"about": "All in r²SCAN+rVV10, as means over each group. For the surface's own atoms, two numbers are the values before and after the modification. Bonds are judged by distance. A back bond joins two of the starting surface's atoms, other than H and terminal groups, and counts as broken once it's 25% longer or another atom has gone into it. ICOHP (more negative for a stronger covalent bond, and not a bond energy) and the bond order ICOBI come from our DFT code's own, still provisional projection, and compare only between bonds of the same elements. Bader's charges are left out where their basins are in doubt. Löwdin's depend on the projection, and show only trends.", "added_atoms": [{"atoms": "12 Br, bonded to 2 Au", "height_over_those_Å": 1.41, "Bader_charge_e": -0.24, "Löwdin_charge_e": -0.32, "Br–Au": {"length_Å": 2.602, "range_Å": [2.45, 2.81], "ICOHP_eV": -1.56, "ICOBI": 0.28}}, {"atoms": "2 Br, bonded to 1 Au", "height_over_those_Å": 0.17, "Bader_charge_e": -0.23, "Löwdin_charge_e": -0.28, "Br–Au": {"length_Å": 2.423, "ICOHP_eV": -2.64, "ICOBI": 0.5}}, {"atoms": "1 Br, bonded to 1 Au, with at least one of those over 0.6 Å above it", "height_over_those_Å": -0.76, "Bader_charge_e": -0.24, "Löwdin_charge_e": -0.3, "Br–Au": {"length_Å": 2.421, "ICOHP_eV": -2.67, "ICOBI": 0.51}}, {"atoms": "1 Br, bonded to 2 Au, with at least one of those over 0.6 Å above it", "height_over_those_Å": 0.75, "Bader_charge_e": -0.18, "Löwdin_charge_e": -0.24, "Br–Au": {"length_Å": 2.571, "range_Å": [2.45, 2.69], "ICOHP_eV": -1.75, "ICOBI": 0.32}}], "lowest_and_highest_added_atom_over_the_starting_top_Å": [-0.05, 6.04], "mean_distance_to_the_nearest_like_added_atom_Å": {"Br": 3.56}, "the_surface's_atoms": [{"atoms": "14 Au, bonded to 1 Br of the added atoms", "rise_Å": 0.0, "Bader_charge_e": [-0.03, 0.11], "change_of_Löwdin_charge_e": 0.19, "back_bonds_an_atom": {"before": 8.9, "kept": 7.9, "broken": 1.0, "new": {"Au": 0.2}}, "kept_back_bonds": {"to": "Au", "length_Å": [2.892, 2.898], "ICOHP_eV": [-0.69, -0.68], "ICOBI": [0.108, 0.105]}}, {"atoms": "1 Au, bonded to 2 Br of the added atoms", "rise_Å": 0.04, "Bader_charge_e": [-0.04, 0.15], "change_of_Löwdin_charge_e": 0.3, "back_bonds_an_atom": {"before": 8.0, "kept": 8.0}, "kept_back_bonds": {"to": "Au", "length_Å": [2.891, 2.873], "ICOHP_eV": [-0.71, -0.71], "ICOBI": [0.116, 0.111]}}, {"atoms": "1 lifted Au, bonded to 2 Br of the added atoms", "rise_Å": 2.62, "Bader_charge_e": [-0.05, 0.3], "change_of_Löwdin_charge_e": 0.4, "back_bonds_an_atom": {"before": 8.0, "kept": 1.0, "broken": 7.0}, "kept_back_bonds": {"to": "Au", "length_Å": [2.902, 2.721], "ICOHP_eV": [-0.83, -1.01], "ICOBI": [0.141, 0.174]}}, {"atoms": "1 lifted Au, bonded to 3 Br of the added atoms", "rise_Å": 1.92, "Bader_charge_e": [-0.05, 0.24], "change_of_Löwdin_charge_e": 0.41, "back_bonds_an_atom": {"before": 8.0, "kept": 1.0, "broken": 7.0, "new": {"Au": 3.0}}, "kept_back_bonds": {"to": "Au", "length_Å": [2.899, 2.783], "ICOHP_eV": [-0.83, -0.76], "ICOBI": [0.142, 0.129]}}, {"atoms": "2 lifted Au, bonded to 4 Br of the added atoms", "rise_Å": 5.15, "Bader_charge_e": [-0.04, 0.53], "change_of_Löwdin_charge_e": 0.74, "back_bonds_an_atom": {"before": 8.0, "kept": 0.0, "broken": 8.0}}], "broken_back_bonds_in_the_cell": 26}, "levels_eV": {"work_function_before_and_after": {"r²SCAN+rVV10": [5.12, 5.91], "RPBE": [4.85, 5.65], "rev-vdW-DF2": [5.31, 5.91]}, "its_change": {"r²SCAN+rVV10": 0.79, "RPBE": 0.8, "rev-vdW-DF2": 0.6}}, "other_structures": {"others_that_r²SCAN+rVV10_relaxed_to_within_0.01_to_0.2_eV_a_cell": 0, "some_with_other_sites_or_bonds (which needn't be the next lowest)": [{"r²SCAN+rVV10_energy_above_this_one_eV_a_cell": 0.3, "added_atoms": "12 Br bonded to 2 Au; 2 Br bonded to 1 Au; 1 Br bonded to 2 Au, with at least one of those over 0.6 Å above it; 1 Br bonded to 3 Au. Broken bonds of the surface's own: 36. New ones: 3."}]}, "structure": {"about": "Relaxed in r²SCAN+rVV10, in Cartesian Å, and without its 48 deepest atoms.", "cell": [[11.597, 0.0, 0.0], [0.0, 11.597, 0.0], [0.0, 0.0, 28.0]], "added": ["Br 10.74 2.44 16.22", "Br 10.20 5.86 15.76", "Br 7.29 1.89 15.74", "Br 6.86 5.36 15.47", "Br 9.89 9.08 14.22", "Br 6.40 8.55 14.08", "Br 0.91 11.08 12.86", "Br 4.75 1.06 12.77", "Br 9.56 1.99 12.70", "Br 1.73 6.82 12.70", "Br 1.44 3.04 12.30", "Br 5.64 4.69 12.15", "Br 9.39 5.79 12.09", "Br 7.82 10.37 11.27", "Br 3.86 9.59 10.68", "Br 6.49 7.37 10.13"], "others": ["Au 8.79 3.81 15.81", "Au 8.33 7.30 14.84", "Au 7.13 1.68 12.80", "Au 11.52 8.74 12.10", "Au 1.50 1.42 10.25", "Au 7.31 4.02 10.24", "Au 1.32 10.24 10.22", "Au 4.37 1.31 10.21", "Au 10.19 1.44 10.20", "Au 1.37 4.50 10.20", "Au 1.45 7.28 10.19", "Au 10.12 10.21 10.16", "Au 4.17 4.26 10.16", "Au 10.14 4.25 10.14", "Au 7.25 1.17 10.13", "Au 10.10 7.34 10.12", "Au 2.90 8.68 8.20", "Au 5.79 5.67 8.20", "Au 2.91 5.83 8.20", "Au 5.78 2.80 8.19", "Au 8.68 5.78 8.18", "Au 2.89 0.02 8.17", "Au 2.88 2.89 8.16", "Au 11.59 2.93 8.16", "Au 11.58 8.71 8.16", "Au 11.59 0.06 8.15", "Au 8.67 2.85 8.13", "Au 0.00 5.82 8.13", "Au 8.67 8.68 8.11", "Au 5.78 8.79 8.10", "Au 5.76 11.56 8.10", "Au 8.67 11.55 8.06"]}, "run_times": ["r²SCAN+rVV10 relaxation of the starting surface in our DFT code, with other functionals' single points (80 atoms): 1,830 s on 16 vCPUs (AMD EPYC).", "r²SCAN+rVV10 relaxations of a gas in our DFT code, with other functionals' single points, 8 runs (1 to 4 atoms): 29 to 1,422 s each on 8 vCPUs (AMD EPYC).", "relaxations with the treatment undone, on the learned potential PET-MAD-S (1.6): 56 s on 32 vCPUs (AMD EPYC 9755).", "r²SCAN+rVV10 relaxations of the surfaces that products leave behind, in our DFT code, with other functionals' single points, 3 runs (79 to 93 atoms): 999 to 10,059 s each on 32 vCPUs (AMD EPYC, AMD EPYC 9755).", "basin hopping on the learned potentials PET-MAD-XS and PET-MAD-S (1.6), 4 runs (96 atoms): 1,966 to 2,969 s each on 16 vCPUs (AMD EPYC, Intel Xeon).", "random changes to structures, with no calculation, 4 runs: 7 to 9 s each on 4 vCPUs (AMD EPYC, Intel Xeon).", "relaxations with a learned potential, and not DFT, 7 runs (96 atoms): 2 to 36 s each on one shared H100.", "r²SCAN+rVV10 relaxations of a coverage's candidates in our DFT code, with other functionals' single points, 2 runs (96 atoms): 1,803 to 4,814 s each on 32 vCPUs (AMD EPYC)."]}